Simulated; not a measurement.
{"formula": "C24H20CdN10O6", "space_group": "P-1", "property": "refractive index and optical absorption", "method": {"name": "r²SCAN+rVV10 by independent particles, moved to HSE06's gap, without excitons, local fields, phonons or spin–orbit coupling", "program": "dft", "known_error": "In our tests on three crystals of molecules or rare-gas atoms the refractive index was 6 to 9% too high, partly because their relaxed cells are denser than the measured ones."}, "notes": ["Local fields, which are strong in a molecule or a molecular ion, would lower the index most along its bonds, and can halve the birefringence, though they hardly changed a carbonate's.", "The onsets rest on HSE06's gap, which is too narrow in such crystals, and leave out excitons, which lower a real edge and so take back much of that error, or reverse it. In our two tests, that gap lay 0.3 and 0.4 eV above the measured edge of absorption.", "The remaining notes are on the crystal's structure and ground state.", "In a crystal of molecules, the gap in r²SCAN+rVV10 was typically 35 to 45% narrower than by G₀W₀ in our tests."], "caution": "The crystal's structure or ground state is in some doubt; see the notes after the results.", "values": {"refractive_index_at_long_wavelengths": 1.91, "electronic_permittivity": 3.79, "refractive_index_at_589_nm": 2.04, "refractive_index_at_589_nm_by_polarisation": {"at 38° from a": 1.54, "at 14° from c": 1.84, "at 52° from a": 2.74}, "birefringence_at_long_wavelengths": 0.901, "birefringence_at_589_nm": 1.2, "abbe_number": 7.1, "onset_of_direct_absorption_at_1_per_μm_eV": 3.15, "onset_above_band_gap_eV": 0.31, "onset_of_direct_absorption_at_10_per_μm_eV": 3.2, "direct_absorption_at_589_nm_per_μm": 0, "efficiency_of_an_ideal_solar_cell_0.5_μm_thick_by_direct_absorption_percent": 3.2}, "structure": {"cell": {"a": 7.708, "b": 8.693, "c": 9.647, "alpha": 70.61, "beta": 80.14, "gamma": 77.19}, "sites": [["Cd", "1a", 0, 0, 0], ["C", "2i", 0.1, 0.6736, 0.4401], ["C", "2i", 0.1221, 0.5883, 0.2296], ["C", "2i", 0.2223, 0.5363, 0.503], ["C", "2i", 0.2456, 0.4513, 0.2886], ["C", "2i", 0.3027, 0.4225, 0.4267], ["C", "2i", 0.2973, 0.9174, 0.5604], ["C", "2i", 0.3362, 0.408, 0.9378], ["C", "2i", 0.399, 0.9164, 0.3164], ["C", "2i", 0.4276, 0.8104, -0.0019], ["C", "2i", 0.442, 0.2809, 0.4848], ["C", "2i", 0.4344, 0.7899, 0.6114], ["C", "2i", 0.4633, 0.2122, 0.6356], ["O", "2i", 0.019, 0.1992, 0.1054], ["O", "2i", 0.0594, 0.1664, 0.756], ["O", "2i", 0.1485, 0.0992, 0.3671], ["N", "2i", 0.0544, 0.7006, 0.3031], ["N", "2i", 0.2447, 0.5258, 0.8696], ["N", "2i", 0.2955, 0.9065, 0.0044], ["N", "2i", 0.2794, 0.9793, 0.4135], ["N", "2i", 0.4221, 0.2787, 0.0273], ["H", "2i", 0.0323, 0.7663, 0.4929], ["H", "2i", 0.079, 0.1556, 0.1969], ["H", "2i", 0.0798, 0.7138, 0.8782], ["H", "2i", 0.0689, 0.6144, 0.1259], ["H", "2i", 0.1973, 0.976, 0.6295], ["H", "2i", 0.2551, 0.5221, 0.612], ["H", "2i", 0.2929, 0.3633, 0.2275], ["H", "2i", 0.3688, 0.2544, 0.7179], ["H", "2i", 0.3752, 0.9749, 0.202], ["H", "2i", 0.4398, 0.7419, 0.7296]], "relaxed_in": "r²SCAN+rVV10", "starting_structure": "a measured one from the Crystallography Open Database"}, "ground_state": {"method": "r²SCAN+rVV10", "program": "dft", "energy_above_hull_meV_per_atom": 342, "magnetic_order": "none"}, "notes_on_the_results": {"notes": ["Every transition is moved up by 0.68 eV, which makes the least direct gap 2.88 eV, as in HSE06. The band gap in HSE06 is 2.84 eV, and without phonons nothing is absorbed between the two.", "The transition across r²SCAN+rVV10's least direct gap, at Γ, is forbidden or nearly so: its Kane energy 2|p|²/m is under 0.01 eV. The first transition at that point whose mean Kane energy is 1 eV or more lies 0.34 eV higher.", "Some polarisation reaches 1 per μm at 3.10 eV, and at 4.02 eV all of them do, a spread of 0.92 eV. The first polarisation lies at 53° from a and the last at 26° from b, 82° apart.", "Up to 10 eV, the mean ε₂, smoothed by 0.1 eV, has peaks of 9.8 at 3.4 eV, 2.1 at 5.1 eV, 5.4 at 6.5 eV and 2.9 at 7.3 eV.", "The mean indices, the absorption, its onsets and the efficiency are from n and k averaged over the three principal polarisations, whose permittivities are the eigenvalues of the complex tensor. The electronic permittivity is the mean of those eigenvalues in the static limit, and so needn't be the mean index squared.", "Sunlight (AM1.5G) offers 2.8 mA/cm² above the band gap of 2.84 eV, of which a film 500 nm thick on a mirror, with no reflection at its front, absorbs 1.4. With only the radiative loss of a perfect absorber with that gap, a film's efficiency would be 3.2%.", "Part of the solar current comes from photon energies at which a polarisation has a negative ε₁, and a flat face would reflect over 90% of its light. Leaving those k out would lower the efficiency from 3.2 to 2.7%.", "The remaining notes are on the crystal's structure and ground state.", "Its volume ends 6% smaller and its cell's a ends 6% shorter than in the measured structure from which it began. The calculation leaves out thermal and zero-point expansion."]}, "run_times": {"this_property": ["HSE06 single point with band energies (61 atoms, 18 k-points, bands at 6 k-points): 70 s on 32 vCPUs (Intel Xeon).", "r²SCAN+rVV10 single point with independent-particle optics (61 atoms, 36 k-points, 256 bands, k·p interpolation between the k-points): 64 s on 16 vCPUs (Intel Xeon).", "r²SCAN+rVV10 single point with independent-particle optics (61 atoms, 36 k-points, 1 k-point for the optics, 79 empty bands): 41 s on 16 vCPUs (Intel Xeon).", "Together these used 65 vCPU-minutes."]}}